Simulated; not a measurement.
{"material": "amorphous SiO₂/largely crystalline HfO₂ with an oxide layer of 50% Be and 50% P", "family": "dipole layers between amorphous silica and largely crystalline hafnia", "design": {"dopant": "Be", "codopant": "P", "share": 50}, "added_cations_1e14_per_cm2": {"Be": 3.63, "P": 3.63}, "method": "Learned potentials made this structure. NEP89 quenched the two films, and PET-MAD relaxed them, and then, with every mass set to 25 u, melted the middle of the stack at 5000 K, held it at 3200 K for 4.5 ps, cooled it to 1400 K in 9 ps and then to 100 K, and relaxed it. r²SCAN at 500 eV (PAW, Γ point, dipole correction) then relaxed it for up to 12 steps, towards 0.12 eV/Å. Atoms tagged 0 stayed where the potentials put them, and those tagged 2 moved as one body. The undoped stacks' and crystalline oxides' values were calculated beforehand in the DFT code, with the same PAW files. A threshold shift is the vacuum step of a blank, which is the same stack with a layer of HfO₂, less this stack's. In trials with P alone, no chain of bonds joined the silica to the hafnia in 3 of 16 cells. The shift of such a cell is that of two separate faces with the oxide between them, and not of a bonded gate stack.", "check_against_measurements": "This method missed its check: for six elements, differences between mean shifts were 0.32 V off, where 0.25 was allowed and predicting no change gives 0.44. That supports a large change's direction, and not its size. The other quantities are unchecked. No measured shift was compared for Be. No measured shift was compared for P.", "limits": "There is no silicon channel, gate metal or fixed charge, and the layer was put at the interface by hand. The potentials have no explicit long-range electrostatics. PET-MAD's energies favour large dipoles more than r²SCAN's do, so it probably exaggerates differences between layers. The slab's free faces can set its gap. The melt's height is fixed by an assumed volume for each oxide, which the added thickness mostly repeats.", "note": "This is one small glass. Its step scatters from glass to glass by 0.6 to 1.2 V, depending on the layer, so only the mean of many is a prediction. A state's shares are as the DFT code divides it among the atoms, and another division would give other shares.", "zero_of_the_shifts": "The blank only adds HfO₂ to HfO₂, which should shift nothing, yet its vacuum step lies 0.26 ± 0.05 V from that of the stack with no layer, for an unknown cause. So the zero of these shifts is unsure by about that much, and those from the blank were mostly more negative than the measured ones. This layer's mean shift is negative from the blank and positive from the stack with no layer, so the calculation doesn't show which way it moves a threshold.", "threshold_shift_of_all_cells_V": {"mean": -0.254, "standard_error": 0.106, "cells": 126, "mean_from_the_stack_with_no_layer": 0.026}, "r2SCAN": {"vacuum_step_hafnia_less_silica_eV": -0.138, "slab_gap_eV": 3.761, "highest_filled_state_shares": {"O": 0.94, "Si": 0.0, "Hf": 0.05, "Be": 0.0, "P": 0.0}, "lowest_empty_state_shares": {"O": 0.6, "Si": 0.37, "Hf": 0.0, "Be": 0.02, "P": 0.0}, "threshold_shift_V": -1.129, "largest_force_left_eV_per_angstrom": 0.116, "dopants": {"Be": {"effective_coordination_number": 2.93, "oxygen_bond_angstrom": 1.53, "share_of_its_oxygens_on_Si": 0.5, "share_of_its_oxygens_on_Hf": 0.33}, "P": {"effective_coordination_number": 3.93, "oxygen_bond_angstrom": 1.531, "share_of_its_oxygens_on_Si": 0.13, "share_of_its_oxygens_on_Hf": 0.6}}, "Si_O_Si_bridges": 42, "oxygens_on_one_Si": 12, "O_O_bonds": 0}, "structure_from_the_learned_potentials": {"cell_angstrom": [10.5, 10.5, 29.0], "elements": "O O Si O O O O O O Si Si O Si Si Si O O O Si O O O Si O O O Si Si O O Si O O O Si O Si O O Si O O O O O Si O Si O Si Si O O Si Si Si O O O O O Si O O O O Si Si O O O O Hf O O Hf Hf O O Hf O O O Hf O O O O O O O O O Hf O O O Hf Hf O O Hf O Hf O O Hf O Hf O Hf O O O Hf O Hf Hf O O O O O Hf Hf O Hf Hf Hf Hf O O O O O O Hf O O O O Hf O O O O Be P O O O Be P O O O Be O O O O P O Be P O", "tags": "0111101110000010111110111110000101101110001000100110001101101110110101012112212111112221121122221122211112222121211112222211211211111122112222221111111111111111111111", "positions_angstrom": [[4.499, 5.243, 8.077], [2.224, 2.902, 9.606], [7.252, 4.929, 12.231], [6.554, 9.361, 13.992], [3.223, 10.279, 12.126], [5.368, 9.921, 7.907], [1.417, 4.396, 15.209], [9.282, 0.031, 10.019], [2.31, 2.493, 12.247], [0.792, 3.009, 8.728], [7.914, 2.068, 6.453], [8.447, 5.785, 8.587], [2.76, 0.124, 5.713], [0.438, 2.083, 5.943], [7.644, 6.549, 9.787], [2.792, 8.955, 5.3], [3.833, 5.526, 15.662], [6.005, 6.423, 9.742], [2.454, 5.611, 14.828], [8.143, 5.795, 11.164], [8.019, 8.11, 9.67], [0.823, 3.657, 5.558], [3.951, 9.147, 11.219], [6.289, 1.214, 9.859], [8.094, 9.304, 11.981], [9.255, 1.73, 12.164], [3.068, 3.113, 10.941], [3.788, 9.513, 8.101], [1.086, 4.467, 8.009], [6.609, 2.054, 5.448], [2.963, 7.455, 6.13], [3.484, 7.583, 11.524], [4.731, 3.863, 5.823], [7.205, 3.279, 11.717], [5.055, 5.126, 9.577], [4.02, 1.155, 5.295], [2.935, 6.094, 11.785], [10.261, 8.216, 10.954], [5.516, 9.244, 11.53], [8.201, 5.135, 7.13], [9.337, 1.757, 5.7], [6.716, 5.608, 6.561], [0.906, 0.597, 11.321], [8.079, 3.522, 7.157], [2.84, 0.066, 7.332], [6.01, 0.874, 8.323], [5.916, 3.796, 9.718], [5.057, 2.26, 5.981], [9.622, 5.495, 6.359], [9.989, 1.262, 10.841], [6.026, 2.514, 10.784], [3.342, 8.028, 7.608], [1.396, 0.926, 5.253], [5.08, 5.308, 6.548], [2.054, 0.855, 12.406], [0.431, 4.198, 16.513], [7.493, 1.018, 7.644], [4.47, 2.405, 11.17], [7.603, 4.955, 13.789], [1.676, 6.366, 6.147], [3.654, 4.896, 10.702], [6.673, 9.888, 12.498], [10.183, 2.563, 9.818], [4.261, 6.503, 5.75], [3.545, 9.51, 9.7], [3.914, 7.676, 17.206], [0.707, 5.04, 6.497], [8.934, 9.064, 10.639], [0.707, 1.94, 7.525], [3.165, 5.498, 13.288], [5.08, 1.998, 7.594], [6.634, 1.019, 12.354], [9.022, 4.796, 22.208], [9.382, 2.472, 19.96], [5.469, 3.183, 13.753], [3.771, 2.21, 23.314], [7.271, 2.211, 23.316], [4.143, 2.101, 17.8], [5.52, 6.159, 23.689], [7.172, 8.525, 15.661], [10.041, 0.759, 17.836], [5.083, 10.072, 20.117], [5.655, 3.726, 16.048], [0.107, 7.592, 16.122], [0.267, 8.933, 21.932], [9.023, 3.354, 23.738], [3.77, 8.932, 21.929], [5.328, 7.495, 19.921], [8.916, 7.565, 15.29], [3.774, 6.211, 21.73], [8.884, 6.036, 19.745], [2.132, 10.33, 20.111], [7.265, 8.931, 21.931], [9.015, 10.045, 22.215], [7.268, 6.212, 21.73], [9.016, 0.911, 23.688], [1.993, 7.448, 19.748], [0.258, 6.534, 19.359], [5.518, 10.049, 22.218], [7.275, 3.682, 21.922], [2.02, 3.352, 23.732], [0.263, 1.078, 19.655], [5.4, 2.346, 19.925], [5.381, 3.802, 18.277], [10.307, 8.125, 18.076], [0.271, 6.213, 21.729], [5.523, 4.799, 22.207], [5.519, 0.914, 23.695], [0.267, 7.456, 23.318], [7.485, 0.655, 18.577], [3.769, 7.457, 23.318], [1.7, 0.498, 13.968], [9.015, 8.6, 23.743], [6.005, 4.743, 20.018], [5.603, 5.215, 14.333], [9.371, 10.081, 20.12], [6.856, 6.458, 19.335], [0.269, 2.209, 23.312], [2.018, 6.157, 23.685], [3.773, 3.681, 21.92], [2.019, 0.91, 23.685], [0.267, 0.962, 21.729], [8.294, 10.135, 16.362], [7.423, 2.105, 19.9], [7.265, 7.456, 23.319], [5.742, 5.741, 17.738], [8.405, 1.726, 16.895], [2.018, 10.044, 22.213], [8.707, 9.509, 18.28], [3.678, 8.435, 19.74], [0.224, 5.706, 17.202], [7.325, 3.074, 18.054], [1.383, 3.444, 17.639], [3.188, 9.491, 15.507], [3.776, 0.962, 21.731], [2.018, 8.6, 23.741], [3.892, 1.052, 19.565], [2.101, 2.412, 19.69], [7.266, 0.962, 21.732], [0.271, 3.682, 21.918], [5.516, 8.603, 23.747], [2.022, 4.796, 22.207], [9.019, 6.159, 23.687], [5.521, 3.356, 23.733], [2.126, 1.092, 16.321], [4.524, 1.534, 15.313], [4.865, 6.469, 16.635], [2.103, 3.783, 18.958], [1.388, 5.963, 11.414], [1.273, 4.747, 19.806], [3.509, 9.868, 18.036], [3.569, 1.669, 16.493], [4.092, 9.143, 16.805], [0.713, 9.547, 15.708], [5.489, 9.535, 16.498], [5.721, 5.48, 12.297], [7.829, 1.96, 12.463], [9.686, 3.224, 16.307], [5.928, 6.877, 15.428], [7.074, 1.828, 15.27], [1.594, 6.954, 14.925], [1.882, 10.429, 15.399], [7.463, 7.997, 17.927], [0.389, 6.983, 11.203], [5.698, 2.481, 15.092], [3.436, 4.43, 18.745]]}, "structure_after_r2SCAN": {"cell_angstrom": [10.5, 10.5, 29.0], "elements": "O O Si O O O O O O Si Si O Si Si Si O O O Si O O O Si O O O Si Si O O Si O O O Si O Si O O Si O O O O O Si O Si O Si Si O O Si Si Si O O O O O Si O O O O Si Si O O O O Hf O O Hf Hf O O Hf O O O Hf O O O O O O O O O Hf O O O Hf Hf O O Hf O Hf O O Hf O Hf O Hf O O O Hf O Hf Hf O O O O O Hf Hf O Hf Hf Hf Hf O O O O O O Hf O O O O Hf O O O O Be P O O O Be P O O O Be O O O O P O Be P O", "tags": "0111101110000010111110111110000101101110001000100110001101101110110101012112212111112221121122221122211112222121211112222211211211111122112222221111111111111111111111", "positions_angstrom": [[4.499, 5.243, 8.077], [2.215, 2.903, 9.581], [7.109, 5.12, 12.246], [6.388, 9.764, 13.931], [3.091, 10.364, 12.122], [5.368, 9.921, 7.907], [1.242, 4.705, 15.148], [9.221, 0.106, 9.988], [2.247, 2.624, 12.212], [0.792, 3.009, 8.728], [7.914, 2.068, 6.453], [8.447, 5.785, 8.587], [2.76, 0.124, 5.713], [0.438, 2.083, 5.943], [7.645, 6.593, 9.764], [2.792, 8.955, 5.3], [3.608, 5.908, 15.642], [6.016, 6.454, 9.652], [2.256, 5.936, 14.775], [8.087, 5.91, 11.186], [8.036, 8.155, 9.656], [0.823, 3.657, 5.558], [3.848, 9.267, 11.2], [6.277, 1.258, 9.84], [7.953, 9.49, 11.926], [9.178, 1.822, 12.131], [3.053, 3.179, 10.909], [3.788, 9.513, 8.101], [1.086, 4.467, 8.009], [6.609, 2.054, 5.448], [2.963, 7.455, 6.13], [3.452, 7.688, 11.471], [4.731, 3.863, 5.823], [7.146, 3.471, 11.8], [5.074, 5.136, 9.577], [4.02, 1.155, 5.295], [2.896, 6.202, 11.724], [10.176, 8.356, 11.098], [5.411, 9.444, 11.465], [8.201, 5.135, 7.13], [9.337, 1.757, 5.7], [6.716, 5.608, 6.561], [0.845, 0.724, 11.229], [8.079, 3.522, 7.157], [2.84, 0.066, 7.332], [6.01, 0.874, 8.323], [5.894, 3.802, 9.787], [5.057, 2.26, 5.981], [9.622, 5.495, 6.359], [9.906, 1.353, 10.8], [6.013, 2.486, 10.896], [3.342, 8.028, 7.608], [1.396, 0.926, 5.253], [5.08, 5.308, 6.548], [1.955, 0.993, 12.343], [0.189, 4.569, 16.411], [7.493, 1.018, 7.644], [4.411, 2.404, 11.124], [7.37, 5.246, 13.817], [1.676, 6.366, 6.147], [3.598, 4.941, 10.689], [6.55, 10.118, 12.408], [10.124, 2.643, 9.778], [4.261, 6.503, 5.75], [3.46, 9.587, 9.674], [3.696, 8.067, 17.119], [0.707, 5.04, 6.497], [8.863, 9.162, 10.649], [0.707, 1.94, 7.525], [3.08, 5.727, 13.278], [5.08, 1.998, 7.594], [6.542, 1.282, 12.216], [8.754, 5.336, 22.063], [9.119, 2.982, 19.774], [5.167, 3.515, 13.584], [3.502, 2.749, 23.168], [7.002, 2.75, 23.17], [3.847, 2.561, 17.646], [5.251, 6.698, 23.543], [6.962, 8.892, 15.618], [9.79, 1.212, 17.69], [4.817, 10.556, 19.983], [5.409, 4.085, 15.871], [-0.122, 7.923, 16.01], [-0.002, 9.473, 21.787], [8.755, 3.894, 23.592], [3.502, 9.472, 21.784], [5.129, 7.969, 19.78], [8.683, 7.926, 15.198], [3.506, 6.75, 21.584], [8.645, 6.419, 19.67], [1.849, 10.87, 19.957], [6.996, 9.471, 21.785], [8.747, 10.585, 22.07], [7.0, 6.752, 21.584], [8.748, 1.45, 23.542], [1.721, 7.971, 19.654], [0.012, 7.011, 19.301], [5.25, 10.588, 22.073], [7.007, 4.222, 21.776], [1.751, 3.892, 23.586], [0.015, 1.594, 19.51], [5.141, 2.829, 19.757], [5.113, 4.253, 18.118], [10.032, 8.512, 17.944], [0.003, 6.753, 21.583], [5.255, 5.338, 22.061], [5.251, 1.453, 23.549], [-0.001, 7.995, 23.173], [7.243, 1.117, 18.436], [3.501, 7.996, 23.173], [1.462, 0.691, 13.861], [8.746, 9.14, 23.597], [5.726, 5.215, 19.863], [5.354, 5.576, 14.254], [9.131, 10.594, 19.976], [6.633, 6.897, 19.203], [0.001, 2.749, 23.166], [1.75, 6.696, 23.539], [3.505, 4.22, 21.774], [1.75, 1.45, 23.54], [-0.002, 1.501, 21.583], [8.05, 10.556, 16.235], [7.167, 2.591, 19.748], [6.997, 7.996, 23.174], [5.569, 6.167, 17.565], [8.141, 2.155, 16.753], [1.75, 10.584, 22.068], [8.498, 9.978, 18.152], [3.46, 8.875, 19.663], [-0.005, 6.083, 17.061], [7.052, 3.517, 17.879], [1.038, 3.811, 17.613], [2.98, 9.848, 15.42], [3.508, 1.501, 21.585], [1.75, 9.139, 23.595], [3.625, 1.528, 19.425], [1.902, 2.941, 19.644], [6.998, 1.502, 21.586], [0.003, 4.222, 21.772], [5.248, 9.143, 23.602], [1.754, 5.336, 22.061], [8.751, 6.698, 23.541], [5.253, 3.896, 23.588], [1.903, 1.476, 16.161], [4.348, 1.853, 15.211], [4.64, 6.882, 16.511], [1.859, 4.262, 18.846], [1.349, 6.086, 11.35], [1.065, 5.259, 19.693], [3.273, 10.286, 17.92], [3.341, 2.055, 16.343], [3.879, 9.529, 16.729], [0.508, 9.879, 15.7], [5.272, 9.923, 16.418], [5.598, 5.73, 12.186], [7.802, 2.187, 12.506], [9.433, 3.632, 16.138], [5.662, 7.294, 15.256], [6.882, 2.247, 15.029], [1.361, 7.263, 14.77], [1.664, 10.75, 15.328], [7.245, 8.442, 17.794], [0.344, 7.123, 11.283], [5.466, 2.838, 14.914], [3.154, 4.926, 18.502]]}, "run_times": ["melt and quench of 2 cells with the learned potential PET-MAD, 64 runs (166 atoms): 2,256 to 5,092 s each on 4 vCPUs (AMD EPYC, Intel Xeon).", "r²SCAN relaxation, 126 runs (166 atoms): 120 to 810 s each on 16 vCPUs (AMD EPYC, Intel Xeon).", "HSE06 single point, 4 runs (166 atoms): 592 to 668 s each on 16 vCPUs (AMD EPYC, Intel Xeon)."]}